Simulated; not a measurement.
{"formula": "CsSc3(SeO3)2F6", "space_group": "P-3m1", "property": "spin–orbit splittings at the band edges", "method": {"name": "r²SCAN with spin–orbit coupling", "program": "dft", "known_error": "In our tests on 11 semiconductors with no atom heavier than tellurium, r²SCAN's split-off energies were typically 5% under the measured ones (in Carrier and Wei, arXiv:cond-mat/0403409), while its gaps are usually too narrow, and its spin splittings have had only one test against measurement (Sakano et al., arXiv:1205.3005)."}, "notes": ["The bands, and so the gap, were made self-consistent with spin–orbit coupling, with no atom moved.", "The crystal has an inversion, which with time reversal keeps every level twofold, so no band's spins are split.", "Coordinates of k are in the reciprocal axes of the conventional cell.", "The remaining notes are on the crystal's structure and ground state.", "The gap in r²SCAN is typically 20 to 30% too narrow, by our tests."], "values": {"r²SCAN_gap_without_the_coupling_eV": 4.85, "r²SCAN_gap_with_the_coupling_eV": 4.85, "valence_top_at": "near k = (0.31, 0.31, 0.5)", "conduction_bottom_at": "M", "valence_spin_splitting_meV": 0, "valence_spin_splitting_coefficient_α_eV_Å": 0, "conduction_spin_splitting_meV": 0, "conduction_spin_splitting_coefficient_α_eV_Å": 0}, "structure": {"cell": {"a": 5.673, "c": 10.741}, "sites": [["Cs", "1a", 0, 0, 0], ["Sc", "1b", 0, 0, 0.5], ["Sc", "2d", "1/3", "2/3", 0.2722], ["Se", "2d", "1/3", "2/3", 0.7547], ["O", "6i", 0.4875, 0.5125, 0.8271], ["F", "6i", 0.1669, 0.8331, 0.3907]], "relaxed_in": "r²SCAN", "starting_structure": "a calculated one from the Open Quantum Materials Database"}, "ground_state": {"method": "r²SCAN", "program": "dft", "energy_above_hull_meV_per_atom": 0, "magnetic_order": "none"}, "notes_on_the_results": {"notes": ["Without the coupling, neither edge is a threefold level that lies clear of the other bands, so no split-off energy is given."]}, "run_times": {"this_property": ["r²SCAN+SOC single point with band energies (18 atoms, 36 k-points, with a search for the band edges over many further k-points): 14 s on 16 vCPUs (Intel Xeon)."]}}